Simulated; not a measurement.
{"title": "Zn in place of Ga, by its depth in GaAs(001)-c(4×4)β", "sort": "surface segregation", "process": "epitaxy on GaAs from the vapour, or its doping, pretreatment or contamination", "equation": "Zn (deep) + Ga (shallow) → Zn (shallow) + Ga (deep)", "surface": "GaAs(001)-c(4×4)β: blocks of three As dimers on a whole layer of As. It is clean.", "series": [{"series": "surface segregation, as the dopant changes (its sublattice: cation sites; crystal: GaAs; face: (001)-c(4×4)β; cover: none)", "what_changes": "the dopant", "here": "Zn"}, {"series": "surface segregation, as the crystal changes (dopant: Zn; its sublattice: cation sites; face: (001)-c(4×4)β; cover: none)", "what_changes": "the crystal", "here": "GaAs"}, {"series": "surface segregation, as the face changes (dopant: Zn; its sublattice: cation sites; crystal: GaAs; cover: none)", "what_changes": "the face", "here": "(001)-c(4×4)β"}, {"series": "surface segregation, as the strain changes (dopant: Zn; its sublattice: cation sites; crystal: GaAs; face: (001)-c(4×4)β; cover: none)", "what_changes": "the strain", "here": "none"}], "method": {"slab": "The slab has 14 atomic layers, and was built at the bulk's r²SCAN+rVV10 lattice constants. Its lowest two layers are held, as is the underside's ending of H on three dangling bonds in four. The top's reconstruction and cover were chosen, and weren't tested against others. The dopant was relaxed from the lattice's sites. No other form, such as an interstitial, was searched for. For this record DFT relaxed all but the 28 held atoms of the slab's 122 (Ga₄₇ZnAs₆₂H₁₂), in a periodic cell of 11.30 by 11.30 Å at 90° (1.28 nm²) that is 32.5 Å high.", "dft": "Plane-wave PAW DFT in our DFT code, with a cutoff of 510 eV (around which the plane waves fade out), a 2×2 mesh of k-points shifted from Γ by 0.5 and 0.5 of a step, Gaussian smearing of 0.02 eV and a dipole correction. Structures were converged on r²SCAN+rVV10's own forces, to 0.03 eV/Å unless a doubt says otherwise, by our optimiser, in which a learned potential only chooses the next point. Each energy is then a single point with a search for lower electronic states, magnetic ones included. The values in HSE06-D3(BJ), rev-vdW-DF2 and RPBE are such single points on r²SCAN+rVV10's structures, and not those methods' own minima or saddles. RPBE has no dispersion term, so can put a state that dispersion binds, as it does a large adsorbed molecule, far too high.", "search": "Each slab was relaxed by DFT from the built lattice, with no search for rebuilt forms, so a lower form may exist."}, "known_errors": ["This sort of step missed our check against measurements. Against 6 measured segregation enthalpies on Si(001) and Ge(001), r²SCAN+rVV10 was off by 0.29 eV on average (53% of their mean size), and too low in 4. On the same structures the error was 0.30 eV (53%) in HSE06-D3(BJ), 0.26 eV (47%) in rev-vdW-DF2, 0.28 eV (51%) in RPBE. Of 9 differences over 0.3 eV between those cases, r²SCAN+rVV10 had the right sign in 8, and was off by 0.39 eV (72%) on average. The references are all one laboratory's, from growth that may not have reached equilibrium, and no compound was checked.", "On our structures, mostly of non-metals, VASP's single points repeated 133 of r²SCAN+rVV10's barriers to 0.008 eV on average (1% of their mean size), and 159 reaction energies to 0.012 eV (1%). A finer k-mesh moved such values by under 0.01 eV on average (under 1%), and by 0.17 eV at most.", "Segregation energies can depend more on the k-mesh than that average, where the dopant gives a carrier. A dopant can also give its carrier to the surface's own states, and its energy then needn't have levelled off by the deep reference's layer.", "Energies are electronic ones, extrapolated to no smearing, with no zero-point, thermal or entropy terms and no spin–orbit coupling. They hold for this slab and coverage, and the slab's size wasn't varied for this case."], "doubts": ["Some of these results are doubtful; see the notes after them."], "values": [{"quantity": "segregation energy to the third atomic layer", "definition": "The neutral slab's energy with the Zn atom there, less that with it in the ninth atomic layer, so it's negative where the shallower site is favoured. There is one Zn atom to 128 Å² of the face, so neither state is the dilute bulk's. Where a layer has several such sites, the lowest counts. A state whose carrier was spread out was also relaxed from the structure and moments of one in which it's trapped.", "eV": {"r²SCAN+rVV10": -0.25, "HSE06-D3(BJ)": -0.48, "rev-vdW-DF2": 0.0, "RPBE": -0.01}, "agreement": "The slab's 3 methods with dispersion span 0.48 eV, or 192% of r²SCAN+rVV10's value."}, {"quantity": "segregation energy to the fifth atomic layer", "definition": "As for the value before, at this site.", "eV": {"r²SCAN+rVV10": -0.02, "HSE06-D3(BJ)": -0.08, "rev-vdW-DF2": 0.08, "RPBE": 0.12}, "agreement": "The slab's 3 methods with dispersion disagree on the sign, and span 0.16 eV."}, {"quantity": "segregation energy to the seventh atomic layer", "definition": "As for the value before, at this site.", "eV": {"r²SCAN+rVV10": 0.01, "HSE06-D3(BJ)": 0.0, "rev-vdW-DF2": 0.01, "RPBE": 0.01}, "agreement": "The slab's 3 methods with dispersion span 0.01 eV."}], "notes": ["HSE06-D3(BJ)'s values are less sure, since the program warned of the state “Zn in the fifth atomic layer” and the state “Zn in the seventh atomic layer” (gap may close).", "In HSE06-D3(BJ) the total moment of the state “Zn in the ninth atomic layer” doesn't fit the number of electrons, since levels are partly filled over the k-points. A state with a gap may lie lower in that method.", "In HSE06-D3(BJ) the atoms' moments differ much from r²SCAN+rVV10's in the state “Zn in the seventh atomic layer”."], "states": {"about": "All of these are r²SCAN+rVV10's, unless a key names another method. An atom's number is its place in the cell, and a bonded neighbour is any atom within about 1.3 times the sum of the covalent radii, which at a saddle can be a mere contact. Bader's charges are left out where their basins were doubtful, and on a slab with covalent bonds between like atoms, where their signs can mislead. Löwdin's are on another scale, and are too positive by the electrons that their orbitals miss, as their mean shows. Atoms' moments are Hirshfeld's. A slab's gap and edges are those of the whole thin slab at its k-points, surface states and underside included, so they aren't the material's own. Those points omit Γ, so they can overstate even the slab's gap, and serve only to compare states. The dipole is the whole cell's, and is positive where its positive end is on top.", "each": [{"state": "Zn in the third atomic layer", "formula": "Ga₄₇ZnAs₆₂H₁₂", "forms_relaxed_by_dft": 3, "bonded_neighbours_Å": {"Zn18": "As24 2.43, As25 2.44, As7 2.48, As10 2.49"}, "loewdin_charges_e": {"Zn18": 1.24, "mean of all atoms": 0.03}, "moments_muB": {"cell": 1.0, "As7": 0.55}, "gap_eV": {"r²SCAN+rVV10": 0.38, "HSE06-D3(BJ)": 0.74}, "band_edges_from_the_vacuum_eV": {"r²SCAN+rVV10": {"highest_filled": -5.21, "lowest_empty": -4.83}, "HSE06-D3(BJ)": {"highest_filled": -5.38, "lowest_empty": -4.64}}, "dipole_e_Å": -0.35, "positions_Å": "As7 4.33 1.04 23.88; As10 7.10 4.33 23.81; Zn18 5.61 2.74 22.61; As24 7.00 1.37 21.16; As25 4.15 4.16 21.26"}, {"state": "Zn in the fifth atomic layer", "formula": "Ga₄₇ZnAs₆₂H₁₂", "forms_relaxed_by_dft": 4, "bonded_neighbours_Å": {"Zn36": "As43 2.42, As42 2.43, As28 2.43, As25 2.46"}, "loewdin_charges_e": {"Zn36": 1.25, "mean of all atoms": 0.03}, "moments_muB": {"cell": 0.86}, "gap_eV": {"r²SCAN+rVV10": 0.03, "HSE06-D3(BJ)": 0.07}, "dipole_e_Å": -0.5, "positions_Å": "As25 4.15 4.14 21.27; As28 7.00 6.99 20.83; Zn36 5.47 5.47 19.69; As42 6.98 4.17 18.30; As43 4.17 6.97 18.30"}, {"state": "Zn in the seventh atomic layer", "formula": "Ga₄₇ZnAs₆₂H₁₂", "forms_relaxed_by_dft": 4, "bonded_neighbours_Å": {"Zn52": "As60 2.43, As42 2.44, As44 2.44, As58 2.44"}, "loewdin_charges_e": {"Zn52": 1.26, "mean of all atoms": 0.03}, "gap_eV": {"r²SCAN+rVV10": 0.0, "HSE06-D3(BJ)": 0.06}, "dipole_e_Å": -0.57, "positions_Å": "As42 6.99 4.17 18.28; As44 9.86 7.04 18.28; Zn52 8.41 5.61 16.93; As58 9.82 4.21 15.51; As60 7.03 7.00 15.49"}, {"state": "Zn in the ninth atomic layer", "formula": "Ga₄₇ZnAs₆₂H₁₂", "forms_relaxed_by_dft": 4, "bonded_neighbours_Å": {"Zn68": "As74 2.42, As75 2.42, As57 2.43, As60 2.43"}, "loewdin_charges_e": {"Zn68": 1.26, "mean of all atoms": 0.03}, "gap_eV": {"r²SCAN+rVV10": 0.0, "HSE06-D3(BJ)": 0.0}, "dipole_e_Å": -0.53, "positions_Å": "As57 4.21 4.21 15.43; As60 7.01 7.01 15.48; Zn68 5.61 5.63 14.05; As74 6.99 4.20 12.67; As75 4.22 7.02 12.63"}]}, "notes_on_the_results": {"doubts": ["In the deep reference the dopant's carrier is spread out, while with the dopant in some shallower sites it's trapped on one other atom. Those values include that trapping, which a hybrid tends to favour."]}, "run_times": ["r²SCAN+rVV10 relaxation in our DFT code, with the learned potential PET-MAD choosing the steps, 15 runs (122 atoms): 244 to 1,642 s each on 32 vCPUs (AMD EPYC, AMD EPYC 9755, Intel Xeon).", "r²SCAN+rVV10 single point in our DFT code, with a search for lower electronic states, 15 runs (122 atoms): 227 to 1,145 s each on 32 vCPUs (AMD EPYC, AMD EPYC 9755, Intel Xeon).", "rev-vdW-DF2 single point in our DFT code, with a search for lower electronic states, 4 runs (122 atoms): 256 to 525 s each on 32 vCPUs (AMD EPYC 9755, Intel Xeon).", "RPBE single point in our DFT code, with a search for lower electronic states, 4 runs (122 atoms): 178 to 1,780 s each on 32 vCPUs (AMD EPYC 9755, Intel Xeon).", "HSE06-D3(BJ) single point in our DFT code, with a search for lower electronic states, 4 runs (122 atoms): 680 to 1,697 s each on 60 vCPUs (AMD EPYC, Intel Xeon)."]}